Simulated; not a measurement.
{"material": "Al0.67Sc0.33N with Ca on 4.17% of the cation sites and Si on 4.17% of the cation sites, stress-free", "series": ["Wurtzites with 2 Ca on cation sites and 2 Si on cation sites, in a cell of 48 formula units, stress-free: the host changes", "Al0.67Sc0.33N with 2 X on cation sites and 2 Si on cation sites, in a cell of 48 formula units, stress-free: the element X changes", "Al0.67Sc0.33N with 2 Ca on cation sites and 2 X on cation sites, in a cell of 48 formula units, stress-free: the element X changes", "Al0.67Sc0.33N with n Ca on cation sites and n Si on cation sites, in a cell of 48 formula units, stress-free: the number n changes"], "method": "Plane-wave PAW DFT in our DFT code, with static nuclei, in a neutral periodic cell of 48 formula units, Al28Sc16Si2Ca2N48. Structures were searched with the learned potential PET-MAD, which also proposed the steps, and relaxed on r²SCAN+rVV10's forces at the k-point (¼, ¼, ¼). Values in r²SCAN, PBEsol and LDA are each relaxed again in that functional, on its own lattice, and HSE06's are single points on the r²SCAN+rVV10 structures. Energies, gaps and charges are taken on four k-points that include Γ, after a search for lower electronic states, which also tries spin in the main method, and in the others if the gap is narrow. A gap is between the last filled and the first empty level there, a defect's included. The smooth cutoff is centred at 570 eV, or 510 eV in HSE06. The cell's size and c/a are free, and it keeps its hexagonal shape. The cations are in one fixed quasi-random arrangement. Coordinations are Hoppe's effective ones, with their weighted bond lengths. The dopants' and vacancies' sites aren't searched again in the reversed state, so it can differ in energy. Uniform reversal is a climbing elastic band on which the columns of atoms along c are held in step. The atoms are otherwise free. A barrier is its top over the starting state. That top wasn't tested for a second unstable direction, so a lower way may lie beside it. The polarisation is half the charge that a reversal moves along c, by Berry phases. Those phases, and the images' and the reversed state's energies, are at (¼, ¼, ¼). The steepest slope is the field along c at which the band's own path would run downhill throughout. Nothing is relaxed in a field, so it only estimates the intrinsic coercive field. Real films switch by nuclei and moving walls, at lower fields. The free path holds no atoms, and its barrier depends on the cell's size. It was searched with PET-MAD, on which its way between the saddles rests. The other methods have only the saddle that is highest in the main one.", "known_errors": ["The checks against measurements give mean differences, for r²SCAN+rVV10 unless another method is named. Our marks were set beforehand. A value's is in brackets, and changes between compositions or stresses have to be within 50% of their size, with 80% going the right way.", "The polarisation, against the remanent one of AlScN, AlBN, AlYN, AlGdN, GaScN and ZnMgO films: 7% off on 15 values (mark 10%); the changes are 37% off; 6 of 6 go the right way. This met our marks.", "The steepest slope of a uniform reversal's energy against its polarisation, in stress-free cells, against alloy films' coercive fields: 4.0 times as large on 9 values (mark 50%). This missed our marks. In clamped AlScN it's 6 times. Films switch by nuclei and moving walls.", "That slope's relative changes, against those of coercive fields: the changes are 39% off; 12 of 14 go the right way. This met our marks.", "Barriers have no measured values. Other dopants weren't checked, nor the effects of vacancies.", "VASP's r²SCAN+rVV10 differs by 1% on 6 barriers (of 228 meV per formula unit on average).", "In undoped crystals, on 24 barriers (of 409 meV per formula unit on average), the differences from the RPA are 3% for r²SCAN+rVV10, 4% for r²SCAN, 8% for PBEsol, 4% for LDA and 2% for HSE06.", "The free path is searched twice, the second time harder, and the lower sound one is kept. ", "Our DFT code warns that the Berry phases' mesh is coarse, but 2×2×4 k-points changed 7 polarisations by 0.2% at most.", "Another quasi-random arrangement of the dopants changed 12 uniform barriers by 4% on average, and 19 meV per formula unit at most."], "starting_state": {"r²SCAN+rVV10": {"a_A": 3.278, "c_A": 5.033, "c_over_a": 1.535, "mean_u": 0.394, "least_and_most_buckling_of_a_column_A": [0.36, 0.64], "volume_per_cation_site_A3": 23.43, "by_element": {"Al": {"coordination": 3.9, "bond_A": 1.91, "bader_charge_e": 2.49}, "Sc": {"coordination": 4.0, "bond_A": 2.074, "bader_charge_e": 1.87}, "Si": {"coordination": 3.9, "bond_A": 1.785, "bader_charge_e": 3.12}, "Ca": {"coordination": 4.0, "bond_A": 2.245, "bader_charge_e": 1.42}, "N": {"coordination": 3.7, "bond_A": 1.944, "bader_charge_e": -2.27}}}, "gap_eV": {"r²SCAN+rVV10": 3.26, "HSE06": 4.15}}, "uniform_reversal": {"by the layered hexagonal structure": {"motion": "Each buckled layer flattens, and buckles the other way.", "barrier_meV_per_formula_unit": {"r²SCAN+rVV10": 94.0, "r²SCAN": 103.1, "PBEsol": 66.1, "LDA": 59.1, "HSE06": 93.8}, "polarisation_uC_per_cm2": {"r²SCAN+rVV10": 110.9, "r²SCAN": 111.5, "PBEsol": 109.4, "LDA": 109.8}, "steepest_slope_as_a_field_there_and_back_MV_per_cm": {"r²SCAN+rVV10": [13.5, 13.1], "r²SCAN": [14.7, 14.5], "PBEsol": [10.1, 9.9], "LDA": [9.4, 9.1]}, "reversed_state's_energy_meV_per_formula_unit": {"r²SCAN+rVV10": 8.3, "r²SCAN": 7.9, "PBEsol": 8.0, "LDA": 8.6}, "r²SCAN+rVV10": {"anions'_mean_travel_against_the_cations_A": 1.07, "effective_charge_of_an_anion_over_that_travel_e": -3.03, "images": {"charge_switched_uC_per_cm2": [0.0, 7.2, 16.7, 30.4, 49.7, 76.1, 115.4, 147.6, 173.1, 191.9, 205.4, 214.7, 221.8], "energy_meV_per_formula_unit": [0.0, 6.4, 23.8, 50.2, 77.1, 89.3, 85.6, 93.5, 81.9, 56.8, 31.6, 14.7, 8.3], "largest_force_left_eV_per_A": 0.04}}, "top": {"r²SCAN+rVV10": {"a_A": 3.431, "c_A": 4.401, "c_over_a": 1.283, "mean_u": 0.5321, "least_and_most_buckling_of_a_column_A": [-0.17, -0.08], "volume_per_cation_site_A3": 22.43, "by_element": {"Al": {"coordination": 4.2, "bond_A": 1.952, "bader_charge_e": 2.5}, "Sc": {"coordination": 4.6, "bond_A": 2.108, "bader_charge_e": 1.88}, "Si": {"coordination": 4.0, "bond_A": 1.819, "bader_charge_e": 3.08}, "Ca": {"coordination": 4.6, "bond_A": 2.246, "bader_charge_e": 1.39}, "N": {"coordination": 4.1, "bond_A": 1.989, "bader_charge_e": -2.27}}}, "gap_eV": {"r²SCAN+rVV10": 2.08, "HSE06": 2.9}}}}, "lowest_free_path_found": {"search": "PET-MAD relaxed 10 paths, towards 1 reversed state. The one that was kept, by its r²SCAN+rVV10 top, began as the route by the layered hexagonal structure, taken by single columns. It has 20 high summits in PET-MAD, of which r²SCAN+rVV10 refined 1.", "barrier_meV_per_formula_unit": {"r²SCAN+rVV10": 58.2, "r²SCAN": 54.7, "PBEsol": 56.3, "LDA": 58.2, "HSE06": 53.5}, "r²SCAN+rVV10": {"barrier_eV_per_cell": 2.79, "barrier_over_the_lowest_uniform_one": 0.62, "columns_at_the_top": {"under a fifth of the way": 10, "on their way": 1, "over four fifths of the way": 13}}, "top": {"r²SCAN+rVV10": {"a_A": 3.294, "c_A": 5.069, "c_over_a": 1.539, "mean_u": 0.5144, "least_and_most_buckling_of_a_column_A": [-0.63, 0.64], "volume_per_cation_site_A3": 23.81, "by_element": {"Al": {"coordination": 3.9, "bond_A": 1.904, "bader_charge_e": 2.49}, "Sc": {"coordination": 3.9, "bond_A": 2.077, "bader_charge_e": 1.88}, "Si": {"coordination": 4.0, "bond_A": 1.778, "bader_charge_e": 3.14}, "Ca": {"coordination": 4.0, "bond_A": 2.243, "bader_charge_e": 1.43}, "N": {"coordination": 3.6, "bond_A": 1.938, "bader_charge_e": -2.27}}}, "gap_eV": {"r²SCAN+rVV10": 3.0, "HSE06": 3.83}}}, "changes": {"from": "AlN with Sc on 33.3% of the cation sites, stress-free", "the barrier to uniform reversal by the layered hexagonal structure, in meV per formula unit": {"r²SCAN+rVV10": 12.2, "r²SCAN": 11.9, "PBEsol": 13.4, "LDA": 13.1, "HSE06": 13.5, "methods_agree_on_the_sign": "yes"}, "the barrier on the lowest free path found, in meV per formula unit": {"r²SCAN+rVV10": -1.8, "r²SCAN": -3.4, "PBEsol": -0.6, "HSE06": -3.4, "methods_agree_on_the_sign": "too close to tell"}, "the polarisation that reverses by the layered hexagonal structure, in μC/cm²": {"r²SCAN+rVV10": 0.4, "r²SCAN": 0.2, "PBEsol": 1.0, "LDA": 1.2, "methods_agree_on_the_sign": "too close to tell"}}, "r²SCAN+rVV10_structure_at_the_top_by_the_layered_hexagonal_structure": {"cell_A": [[10.293, 0.0, 0.0], [0.0, 11.885, 0.0], [0.0, 0.0, 8.801]], "fractional_positions": {"Al": "0.9985 0.0084 0.9602; 0.1609 0.2488 0.9679; 0.9986 0.1588 0.2133; 0.9958 0.0070 0.4686; 0.1597 0.2407 0.4620; 0.9965 0.1697 0.7159; 0.1618 0.9271 0.2167; 0.9933 0.4942 0.4651; 0.9930 0.6780 0.7129; 0.1590 0.9245 0.7109; 0.3301 0.1656 0.2133; 0.5001 0.4153 0.2101; 0.5044 0.2500 0.4592; 0.3262 0.4928 0.9626; 0.5021 0.7509 0.9522; 0.5014 0.9197 0.2146; 0.5068 0.7550 0.4773; 0.5067 0.9178 0.7152; 0.8387 0.2417 0.9639; 0.6703 0.1624 0.2236; 0.6672 0.0007 0.4629; 0.8348 0.2394 0.4684; 0.6697 0.1651 0.7077; 0.8351 0.9277 0.2264; 0.6698 0.4982 0.4667; 0.8297 0.7572 0.4674; 0.6773 0.6734 0.7068; 0.8340 0.9268 0.7031", "Sc": "0.1680 0.4043 0.2285; 0.0028 0.4888 0.9620; 0.1644 0.7568 0.9651; 0.1612 0.7565 0.4658; 0.3288 0.9979 0.9669; 0.5034 0.2478 0.9801; 0.3368 0.0013 0.4669; 0.3319 0.1721 0.7191; 0.5074 0.4127 0.7235; 0.3422 0.6700 0.2171; 0.3370 0.4935 0.4701; 0.3322 0.6673 0.7179; 0.6700 0.0008 0.9705; 0.8293 0.4001 0.2273; 0.8322 0.7647 0.9631; 0.6629 0.6745 0.2247", "Si": "0.1550 0.4056 0.6986; 0.8378 0.4077 0.6998", "Ca": "0.9952 0.6672 0.2134; 0.6759 0.5031 0.9681", "N": "0.9999 0.0035 0.2372; 0.1617 0.2293 0.2352; 0.9987 0.1662 0.4906; 0.1534 0.4032 0.4856; 0.9965 0.0073 0.7276; 0.1513 0.2598 0.7311; 0.0009 0.1672 0.9744; 0.1743 0.4056 0.9786; 0.9976 0.4847 0.2430; 0.1792 0.7703 0.2290; 0.9855 0.6563 0.5019; 0.1536 0.9300 0.4842; 0.9982 0.4737 0.7152; 0.1577 0.7621 0.7248; 0.9961 0.6630 0.9536; 0.1504 0.9285 0.9809; 0.3359 0.0034 0.2291; 0.5013 0.2472 0.2346; 0.3336 0.1805 0.4787; 0.5126 0.4090 0.4869; 0.3330 0.9930 0.7276; 0.5142 0.2425 0.7329; 0.3203 0.1722 0.9842; 0.4831 0.4172 0.9805; 0.3416 0.4918 0.2342; 0.5002 0.7671 0.2450; 0.3437 0.6703 0.4825; 0.5136 0.9158 0.4890; 0.3026 0.4829 0.7283; 0.5129 0.7541 0.7225; 0.3439 0.6588 0.9713; 0.4978 0.9065 0.9785; 0.6624 0.0025 0.2371; 0.8365 0.2267 0.2433; 0.6658 0.1648 0.4792; 0.8338 0.4050 0.4870; 0.6705 0.0042 0.7255; 0.8314 0.2543 0.7211; 0.6819 0.1707 0.9890; 0.8463 0.3926 0.9777; 0.6571 0.4933 0.2485; 0.8229 0.7733 0.2449; 0.6682 0.6667 0.4873; 0.8337 0.9269 0.4793; 0.6995 0.4998 0.7117; 0.8323 0.7649 0.7161; 0.6607 0.6865 0.9777; 0.8464 0.9333 0.9889"}}, "run_times": ["one route's r²SCAN+rVV10 relaxations and elastic bands in our DFT code, with starts and steps from PET-MAD (96 atoms): 838 s on 8 vCPUs (AMD EPYC).", "a search for paths with PET-MAD, and its r²SCAN+rVV10 saddles in our DFT code, 2 runs (96 atoms): 2,764 to 4,923 s each on 16 vCPUs (AMD EPYC).", "r²SCAN+rVV10 single points in our DFT code, with a search for lower electronic states and Bader charges (96 atoms): 920 s on 8 vCPUs (Intel Xeon).", "the phases, bands and saddle relaxed again in r²SCAN, in our DFT code, with steps from PET-MAD (96 atoms): 1,690 s on 8 vCPUs (Intel Xeon).", "r²SCAN single points in our DFT code, with a search for lower electronic states (96 atoms): 207 s on 8 vCPUs (AMD EPYC).", "the phases, bands and saddle relaxed again in PBEsol, in our DFT code, with steps from PET-MAD (96 atoms): 359 s on 8 vCPUs (AMD EPYC).", "PBEsol single points in our DFT code, with a search for lower electronic states (96 atoms): 84 s on 8 vCPUs (Intel Xeon).", "the phases, bands and saddle relaxed again in LDA, in our DFT code, with steps from PET-MAD (96 atoms): 506 s on 8 vCPUs (AMD EPYC).", "LDA single points in our DFT code, with a search for lower electronic states (96 atoms): 73 s on 8 vCPUs (AMD EPYC).", "HSE06 single points in our DFT code, with a search for lower electronic states (96 atoms): 38 s on one H100.", "r²SCAN+rVV10 single points in our DFT code, with a search for lower electronic states and Berry phases (96 atoms): 729 s on 8 vCPUs (Intel Xeon).", "r²SCAN single points in our DFT code, with a search for lower electronic states and Berry phases (96 atoms): 646 s on 8 vCPUs (AMD EPYC).", "PBEsol single points in our DFT code, with a search for lower electronic states and Berry phases (96 atoms): 125 s on 8 vCPUs (Intel Xeon).", "LDA single points in our DFT code, with a search for lower electronic states and Berry phases (96 atoms): 294 s on 8 vCPUs (Intel Xeon)."]}